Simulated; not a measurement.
{"formula": "CdGaSbS", "space_group": "R3m", "property": "point defect", "of": {"defect": "interstitial H"}, "method": {"name": "r²SCAN+rVV10 supercell at one k-point, searched from several starting structures in PBEsol, corrected for its size, and set against HSE06's band edges", "program": "VASP 6.6.1, with our DFT code for the band edges and the permittivity, and pydefect 0.10.1 for the correction", "known_error": "Hydrogen's levels were 0.07 eV from measured ones on average in eight semiconductors; formation energies were 0.5 eV off for Schottky and Frenkel pairs, nearly all in halides, and a like calculation of neutral oxygen vacancies was 0.8 eV off."}, "notes": ["Charges from +1 to −1 were calculated, in a supercell of 48 atoms whose images lie 11.2 Å apart. There, at one mean-value k-point, away from Γ, VASP relaxed twelve defect structures with PBEsol, and then, with r²SCAN+rVV10, the best at each charge that the defect held. A relaxation stops, often at its first step in the second functional, once it is predicted to gain under 4 meV more in the first or 8 meV in the second, and that gain is counted. One that runs out of steps may have up to 50 meV left. The size correction (after Kumagai and Oba) uses a static permittivity of 11.7 to 12.4 by axis.", "H₂ is taken as no richer than at 1000 K and 1 bar, and all else is at 0 K. Steam and hydrogen's other gaseous compounds are counted only as solids at 0 K, so in a crystal that hydrogen reduces easily the true formation energy is higher.", "Only its likeliest places were calculated, so a lower one may have been missed. Only the nearest neighbours are listed, so longer bonds may be left out.", "The remaining notes are on the crystal's structure and ground state.", "Without spin–orbit coupling, a narrow gap in r²SCAN+rVV10 of a compound of Sb, Te, Hg or Tl can be too wide as well as too narrow.", "With spin–orbit coupling a gap in r²SCAN+rVV10 is usually too narrow, so it needn't be nearer the real one than the gap without."], "values": {"host_band_gap_eV": 0.91, "stable_charges": [1, -1], "transition_levels": [{"charges": "+1/-1", "above_valence_band_eV": 0.57, "below_conduction_band_eV": 0.34}], "formation_energy_with_fermi_level_at_valence_band_top_eV": {"+1": 1.44, "-1": 2.59}, "formation_energy_with_fermi_level_in_mid_gap_eV": 1.9, "growth_for_these_energies": {"favours_the_defect": "most", "chemical_potentials_from_elements_at_0_K_eV": {"H": -0.71}, "in_equilibrium_with": ["H₂ gas at 1000 K and 1 bar"]}}, "structure": {"cell": {"a": 4.239, "c": 20.65}, "sites": [["Cd", "3a", 0, 0, 0], ["Ga", "3a", 0, 0, 0.489], ["Sb", "3a", 0, 0, 0.8655], ["S", "3a", 0, 0, 0.3762]], "relaxed_in": "r²SCAN+rVV10", "starting_structure": "a calculated one, made by putting other elements into a structure from the Materials Project or the Crystallography Open Database and relaxing it with the learned potential PET-OMat"}, "ground_state": {"method": "r²SCAN+rVV10", "program": "our DFT code", "energy_above_hull_meV_per_atom": 14, "magnetic_order": "none"}, "repeats": [{"of": "the study of a defect", "report": ["With r²SCAN+rVV10, our DFT code recomputed the charge states that are stable or nearly so, on VASP's structures, with its own PAW files and elemental energies. The conditions of growth, the permittivity and HSE06's shift of the band edges weren't recomputed. Our DFT code's orbitals weren't examined, so VASP's runs decide which states count, and which of them move with a band edge. VASP's values are in brackets. Counting from the valence-band top, it has (+1/−1) at 0.60 eV (0.57 eV). The defect's formation energy in mid-gap is 1.86 eV (1.90 eV), and its cost as H⁺ at the valence-band top is 1.40 eV (1.44 eV)."], "run_times": {"this_calculation": ["Our DFT code, r²SCAN+rVV10 single point, 4 runs (1 k-point): from 29 s (49 atoms, charged cell) to 78 s (49 atoms, spin-polarised) on 4 vCPUs (Intel Xeon), summing to 3.1 min.", "pydefect, finite-size charge corrections, 2 runs: 2 s each on 4 vCPUs (AMD EPYC).", "Our DFT code, r²SCAN+rVV10 single point with band energies, 2 runs (4 atoms, 196 k-points): 9 s (bands at 4 k-points) and 11 s (bands at 26 k-points) on 4 vCPUs (Intel Xeon).", "Together these used 14 vCPU-minutes."]}}], "notes_on_the_results": {"notes": ["Aligned by the mean electrostatic potential, HSE06's valence-band top lies 0.17 eV below r²SCAN+rVV10's, and its conduction-band bottom 0.24 eV above r²SCAN+rVV10's, whose gap is 0.50 eV with the supercell's settings. These values leave out spin–orbit coupling, which narrows the ground state's gap by 0.20 eV. Unless it is said below, a deep level stays put while those edges move, so its depth changes by that edge's shift.", "The level (+1/−1) takes more than one electron at once (negative U), and there the charge 0 lies 0.32 eV higher by a hydrogen-like estimate.", "At a charge of +1, it has 1 Sb at 1.74 Å and 1 Cd at 2.02 Å. At a charge of −1, it has 1 Ga at 1.73 Å and 1 Cd at 1.97 Å."]}, "run_times": {"this_property": ["Our DFT code, r²SCAN single point, 2 runs (4 atoms): 6 s (108 k-points) and 8 s (392 k-points) on 4 vCPUs (AMD EPYC).", "Our DFT code, r²SCAN single point with band energies, 4 runs (4 atoms): from 5 s (196 k-points, bands at 4 k-points) to 13 s (242 k-points, bands at 150 k-points) on 4 vCPUs (AMD EPYC), summing to 32 s.", "Our DFT code, HSE06 single point with band energies (4 atoms, 196 k-points, bands at 1 k-point): 36 s on 16 vCPUs (AMD EPYC).", "Our DFT code, r²SCAN DFPT Γ-point phonons, permittivity and Born charges with their ground state (4 atoms, 392 k-points, further k-points of its own for the field's response): 1.7 min on 4 vCPUs (AMD EPYC).", "pydefect, finite-size charge corrections, 12 runs: 1 to 2 s each on 4 vCPUs (AMD EPYC), summing to 23 s.", "Its runs, timed or not, include those on the perfect crystal, and any on an element, but not those behind its hull of competing phases."]}}